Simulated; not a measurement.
{"formula": "Cr2TiTe4", "space_group": "Cm", "property": "electric field gradients and quadrupole couplings", "method": {"name": "r²SCAN", "program": "dft", "known_error": "In our tests on 74 crystals, none a known magnet or with a U, 83 quadrupole couplings lay typically 10% from the measured ones, but small ones can be far off, and in four salts with nearly degenerate d orbitals Fe's Mössbauer splittings were mostly 1.6 to 3 times too large."}, "notes": ["The gradients are for atoms at rest. Vzz is the tensor's principal value of largest size. A coupling is the size of eQVzz/h, for the isotope's tabulated quadrupole moment Q (Stone, IAEA, INDC(NDS)-0833, 2021). A site's number counts its element's sites in the structure's order.", "Spin–orbit coupling is left out, which can move the gradients at and beside Te. In our tests it moved some heavy elements' by next to nothing, and Bi's in Bi₂Se₃ by over half.", "The gradients are those of the magnetic state, whose order, uneven filling of the orbitals or slight distortion can give a site a gradient or an asymmetry that the structure's symmetry forbids. Where it makes a site's atoms differ, the largest is given. An NQR line leaves out the hyperfine field of that order, which would split it.", "The remaining notes are on the crystal's structure and ground state.", "r²SCAN can give a metal moments that are too large, or that the real one lacks, and can choose the wrong order."], "caution": "Some of these results are doubtful; see the notes after them.", "structure": {"cell": {"a": 14.404, "b": 3.962, "c": 6.954, "beta": 116.76}, "sites": [["Cr", "2a", 0, 0, 0], ["Cr", "2a", 0.2586, 0, 0.2837], ["Ti", "2a", 0.5142, 0, 0.5729], ["Te", "2a", 0.1422, 0, 0.8324], ["Te", "2a", 0.3742, 0, 0.7347], ["Te", "2a", 0.6236, 0, 0.3049], ["Te", "2a", 0.8936, 0, 0.2552]], "relaxed_in": "r²SCAN", "starting_structure": "a calculated one from the Alexandria database"}, "values": {"sites": {"Cr1": {"Vzz_1e21_V_per_m2": 0.79, "asymmetry": 0.35, "isotope": "53Cr", "quadrupole_coupling_size_MHz": 2.86, "highest_NQR_line_MHz": 1.46}, "Cr2": {"Vzz_1e21_V_per_m2": -1.04, "asymmetry": 0.23, "isotope": "53Cr", "quadrupole_coupling_size_MHz": 3.77, "highest_NQR_line_MHz": 1.9}, "Ti": {"Vzz_1e21_V_per_m2": -2.45, "asymmetry": 0.52, "Vzz_axis": "at 60° to its shortest bond (to Te)", "isotope": "49Ti", "quadrupole_coupling_size_MHz": 14.6, "highest_NQR_line_MHz": 3.05}, "Te1": {"Vzz_1e21_V_per_m2": 13.2, "asymmetry": 0.65}, "Te2": {"Vzz_1e21_V_per_m2": -16.2, "asymmetry": 0.62}, "Te3": {"Vzz_1e21_V_per_m2": -8.16, "asymmetry": 0.99}, "Te4": {"Vzz_1e21_V_per_m2": -8.86, "asymmetry": 0.57}}}, "ground_state": {"method": "r²SCAN", "program": "dft", "energy_above_hull_meV_per_atom": 22, "magnetic_order": "ferromagnetic"}, "notes_on_the_results": {"notes": ["At Cr1, Cr2, Te1, Te2, Te3 and Te4, a coarser mesh of k-points may change the gradient by up to a quarter, or by 0.04 × 10²¹ V/m² where it is small.", "Where the asymmetry is near 1, Vzz's sign and axis say little.", "The remaining notes are on the crystal's structure and ground state.", "The crystal lies 22 meV per atom above another structure of this formula, one from the Materials Project in space group C2/m."]}, "run_times": {"this_property": ["r²SCAN single point with electric field gradients, 2 runs (7 atoms, spin-polarised): 3.9 min (1,080 k-points) and 7.1 min (2,304 k-points) on 16 vCPUs (Intel Xeon)."]}}